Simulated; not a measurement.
{"title": "Cl* + H* → HCl(g), at neighbouring atoms of two dimers in one row (Si–Cl and C–H) on otherwise H-covered Si(001)-2×1", "sort": "recombinative desorption", "process": "epitaxy on Si from the vapour, or its doping, pretreatment or contamination", "equation": "Cl* + H* → HCl(g)", "surface": "H-covered Si(001)-2×1: rows of dimers, eight to a cell. Each dangling bond bears H, except at the reacting site. The site is neighbouring atoms of two dimers in one row (Si and C), of which the first bears Cl and the second H. In the equation, * marks a group on the surface.", "series": [{"series": "recombinative desorption, as the site's atoms change (reaction: Cl* + H* → HCl(g); crystal: Si; face: (001)-2×1; cover of the other sites: H; site: neighbouring atoms of two dimers in one row)", "what_changes": "the site's atoms", "here": "at neighbouring atoms of two dimers in one row (Si–Cl and C–H)"}, {"series": "recombinative desorption, as the reaction changes (crystal: Si; face: (001)-2×1; cover of the other sites: H; site: neighbouring atoms of two dimers in one row; site's atoms: Si and C)", "what_changes": "the reaction", "here": "Cl* + H* → HCl(g), at neighbouring atoms of two dimers in one row (Si–Cl and C–H)"}, {"series": "recombinative desorption, as the site changes (reaction: Cl* + H* → HCl(g); crystal: Si; face: (001)-2×1; cover of the other sites: H; site's atoms: Si and C)", "what_changes": "the site", "here": "at neighbouring atoms of two dimers in one row (Si–Cl and C–H)"}, {"series": "recombinative desorption, as the cover of the other sites changes (reaction: Cl* + H* → HCl(g); crystal: Si; face: (001)-2×1; at neighbouring atoms of two dimers in one row (Si–Cl and C–H))", "what_changes": "the cover of the other sites", "here": "H"}], "method": {"slab": "The slab has 7 atomic layers, and was built at the bulk's r²SCAN+rVV10 lattice constants. Its lowest two layers are held, as is the underside's ending of H. The top's reconstruction and cover were chosen, and weren't tested against others. For this record DFT relaxed all but the 64 held atoms of the slab's 160 (Si₁₁₁CH₄₇Cl), in a periodic cell of 15.37 by 15.37 Å at 90° (2.36 nm²) that is 25 Å high.", "dft": "Plane-wave PAW DFT in our DFT code, with a cutoff of 510 eV (around which the plane waves fade out), the single k-point (0.25, 0.25), Gaussian smearing of 0.02 eV and a dipole correction. Each gas is one molecule in a box, at the same cutoff. Structures were converged on r²SCAN+rVV10's own forces, to 0.03 eV/Å unless a doubt says otherwise, by our optimiser, in which a learned potential only chooses the next point. Each energy is then a single point with a search for lower electronic states, magnetic ones included. The values in HSE06-D3(BJ), rev-vdW-DF2 and RPBE are such single points on r²SCAN+rVV10's structures, and not those methods' own minima or saddles. RPBE has no dispersion term, so can put a state that dispersion binds, as it does a large adsorbed molecule, far too high.", "search": "Paths were searched with the potential PET-MAD (PET-MAD-S 1.6, learned from r²SCAN without spin), with D3(BJ) added. From 1 choice of reacting atoms it relaxed 95 poses with the bonds half made, tried to climb from 2 of them to saddles, and drove the bonds from 10 other starts, and found 7 paths, repeats included. 2 of the lowest paths were then tried in DFT. The record gives one that runs downhill from the gas if there is one, and otherwise the lowest, preferring those without side reactions. Each saddle has a negative curvature in DFT, and was followed down on both sides. A lower path, or another reaction altogether, may exist.", "zero_point_terms": "They are harmonic, from the vibrations of 11 atoms at and around the reacting bonds, with all the others held. Each is for r²SCAN+rVV10's own states, and needn't suit a method whose value is between others."}, "known_errors": ["This sort of step missed our check against measurements. Against 6 measured barriers to the desorption of H₂ from Si, Ge and diamond, and of HCl and HBr from Ge, with zero-point terms added and the lowest of our mechanisms for each, r²SCAN+rVV10 was off by 0.33 eV on average (15% of their mean size), and too high in 4. On the same structures the error was 0.34 eV (15%) in HSE06-D3(BJ), 0.43 eV (19%) in rev-vdW-DF2, 0.49 eV (21%) in RPBE. Of 8 differences over 0.3 eV between those cases, r²SCAN+rVV10 had the right sign in 8, and was off by 0.63 eV (39%) on average. Most of the references rest on desorption peaks with an assumed prefactor, and are uncertain by about 15%. The largest misses, on diamond, are each for one mechanism. ", "In 94 random steps of this kind, a second search with two to four times the tries found a path more than 0.1 eV lower, or one with no barrier, in 6, where barriers averaged 1.0 eV. Six slower ones hadn't ended, and neither search can find a mechanism that wasn't among its routes.", "On our structures, mostly of non-metals, VASP's single points repeated 133 of r²SCAN+rVV10's barriers to 0.008 eV on average (1% of their mean size), and 159 reaction energies to 0.012 eV (1%). A finer k-mesh moved such values by under 0.01 eV on average (under 1%), and by 0.17 eV at most.", "Energies are electronic ones, extrapolated to no smearing, with no zero-point, thermal or entropy terms and no spin–orbit coupling. They hold for this slab and coverage, and the slab's size wasn't varied for this case."], "doubts": ["Some of these results are doubtful; see the notes after them."], "reacting_bonds": {"site_and_mechanism": "the two groups join and leave", "bonds_to_form": ["Cl160–H159"], "bonds_to_break": ["C15–H159"], "bonds_free_to_break_or_stay": ["Si11–Cl160"]}, "outcome": "One saddle was found on the path. The path's largest rise is from the surface before the step to the products apart.", "values": [{"quantity": "barrier", "definition": "The energy of the saddle less that of the surface before the step. The path itself starts 1.18 eV above the latter, and no barrier between those two was calculated.", "eV": {"r²SCAN+rVV10": 3.38, "HSE06-D3(BJ)": 3.47, "rev-vdW-DF2": 3.27, "RPBE": 3.29}, "agreement": "The slab's 3 methods with dispersion span 0.20 eV, or 6% of r²SCAN+rVV10's value.", "zero_point_term_to_add_eV": {"r²SCAN+rVV10": -0.15}}, {"quantity": "reverse barrier", "definition": "The energy of the saddle less that of the path's end.", "eV": {"r²SCAN+rVV10": 0.05, "HSE06-D3(BJ)": 0.06, "rev-vdW-DF2": 0.07, "RPBE": 0.07}, "agreement": "The slab's 3 methods with dispersion span 0.02 eV.", "zero_point_term_to_add_eV": {"r²SCAN+rVV10": 0.0}}, {"quantity": "largest rise", "definition": "Each method's own largest rise from one state to a later one, between the reactants and the products, among the states that it calculated. In r²SCAN+rVV10 it's from the surface before the step to the products apart.", "eV": {"r²SCAN+rVV10": 3.59, "HSE06-D3(BJ)": 3.72, "rev-vdW-DF2": 3.46, "RPBE": 3.29}, "agreement": "The slab's 3 methods with dispersion span 0.26 eV, or 7% of r²SCAN+rVV10's value.", "zero_point_term_to_add_eV": {"r²SCAN+rVV10": -0.17}}, {"quantity": "reaction energy", "definition": "The energy of the products apart less that of the surface before the step. It's negative where the step releases energy. The surface after is the lowest of 3 relaxed forms.", "eV": {"r²SCAN+rVV10": 3.59, "HSE06-D3(BJ)": 3.72, "rev-vdW-DF2": 3.46, "RPBE": 3.16}, "agreement": "The slab's 3 methods with dispersion agree on the sign, and span 0.26 eV, or 7% of r²SCAN+rVV10's value. RPBE, without dispersion, has the same sign as r²SCAN+rVV10.", "zero_point_term_to_add_eV": {"r²SCAN+rVV10": -0.17}}, {"quantity": "reaction energy before anything leaves", "definition": "The energy of the path's end less that of the surface before the step.", "eV": {"r²SCAN+rVV10": 3.33, "HSE06-D3(BJ)": 3.41, "rev-vdW-DF2": 3.19, "RPBE": 3.21}, "agreement": "The slab's 3 methods with dispersion agree on the sign, and span 0.22 eV, or 7% of r²SCAN+rVV10's value. RPBE, without dispersion, has the same sign as r²SCAN+rVV10.", "zero_point_term_to_add_eV": {"r²SCAN+rVV10": -0.15}}, {"quantity": "desorption energy of what leaves", "definition": "The energy of the products apart less that of the path's end. It includes the surface's relaxation afterwards, and no barrier to it was searched for.", "eV": {"r²SCAN+rVV10": 0.26, "HSE06-D3(BJ)": 0.31, "rev-vdW-DF2": 0.27, "RPBE": -0.05}, "agreement": "The slab's 3 methods with dispersion agree on the sign, and span 0.05 eV, or 19% of r²SCAN+rVV10's value. RPBE, without dispersion, has the opposite sign to r²SCAN+rVV10.", "zero_point_term_to_add_eV": {"r²SCAN+rVV10": -0.02}}], "rate_constants": {"about": "log₁₀ of rates in s⁻¹ over one saddle at one site, by harmonic transition-state theory. Each takes its method's energies, and r²SCAN+rVV10's quantum vibrations of the atoms that the zero-point terms cover, with those under 50 cm⁻¹ raised to that. The spread is that of the methods with dispersion. It isn't the whole error, since tunnelling, other paths, anharmonic motion and the other atoms' entropy are left out. None is given where a barrier is too low for the theory, or from a molecule that the method binds by under 3kT. They haven't been checked against measurements, and aren't rates of growth or etching.", "tables": [{"of": "From the surface before the step over the saddle. The products lie above this saddle, so the whole step can be far slower.", "rates": [{"celsius": 400, "log10_per_second": {"r²SCAN+rVV10": -9.5, "HSE06-D3(BJ)": -10.2, "rev-vdW-DF2": -8.7, "RPBE": -8.8}, "spread_in_decades": 1.5}, {"celsius": 600, "log10_per_second": {"r²SCAN+rVV10": -3.8, "HSE06-D3(BJ)": -4.3, "rev-vdW-DF2": -3.1, "RPBE": -3.2}, "spread_in_decades": 1.2}, {"celsius": 800, "log10_per_second": {"r²SCAN+rVV10": -0.2, "HSE06-D3(BJ)": -0.6, "rev-vdW-DF2": 0.3, "RPBE": 0.2}, "spread_in_decades": 0.9}, {"celsius": 1000, "log10_per_second": {"r²SCAN+rVV10": 2.3, "HSE06-D3(BJ)": 1.9, "rev-vdW-DF2": 2.7, "RPBE": 2.6}, "spread_in_decades": 0.8}]}]}, "states": {"about": "All of these are r²SCAN+rVV10's, unless a key names another method. An atom's number is its place in the cell, and a bonded neighbour is any atom within about 1.3 times the sum of the covalent radii, which at a saddle can be a mere contact. Energies count from the surface before the step, with any arriving gas far away. An imaginary wavenumber is from DFT's curvature along a direction that the optimiser's model gave, so its size is a lower limit. Stiff vibrations are the harmonic ones above 1300 cm⁻¹, of the atoms around the reacting bonds alone. Bader's charges are left out where their basins were doubtful, and on a slab with covalent bonds between like atoms, where their signs can mislead. Löwdin's are on another scale, and are too positive by the electrons that their orbitals miss, as their mean shows. Atoms' moments are Hirshfeld's. A slab's gap and edges are those of the whole thin slab at its k-points, surface states and underside included, so they aren't the material's own. Those points omit Γ, so they can overstate even the slab's gap, and serve only to compare states. Where a molecule has no bound empty level, its LUMO is a state of its box. The dipole is the whole cell's, and is positive where its positive end is on top.", "in_order": [{"state": "the surface before the step", "is": "a minimum", "energy_eV": 0.0, "lengths_Å": {"Cl160–H159": 3.91, "C15–H159": 1.1, "Si11–Cl160": 2.09}, "stiff_vibrations_per_cm": [2160, 2163, 3010], "bonded_neighbours_Å": {"Si11": "Cl160 2.09, Si23 2.40, Si27 2.41, Si12 2.41", "C15": "H159 1.10, Si27 1.96, Si31 1.96, Si16 1.98", "H159": "C15 1.10", "Cl160": "Si11 2.09"}, "loewdin_charges_e": {"Si11": 0.35, "C15": -0.81, "H159": 0.22, "Cl160": -0.25, "mean of all atoms": 0.04}, "gap_eV": {"r²SCAN+rVV10": 1.88, "HSE06-D3(BJ)": 2.35}, "band_edges_from_the_vacuum_eV": {"r²SCAN+rVV10": {"highest_filled": -5.43, "lowest_empty": -3.55}, "HSE06-D3(BJ)": {"highest_filled": -5.69, "lowest_empty": -3.34}}, "dipole_e_Å": 0.11}, {"state": "the path's start", "is": "a minimum", "energy_eV": 1.18, "lengths_Å": {"Cl160–H159": 2.72, "C15–H159": 1.1, "Si11–Cl160": 3.7}, "other_bonds_since_the_reactants": "Si11–Si43 and Si27–Cl160 formed, and Si27–Si43 parted"}, {"state": "the saddle", "is": "a saddle", "energy_eV": 3.38, "lengths_Å": {"Cl160–H159": 1.28, "C15–H159": 3.07, "Si11–Cl160": 4.1}, "angles_deg": {"C15–H159–Cl160": 104, "Si11–Cl160–H159": 42}, "imaginary_wavenumber_per_cm": 128, "stiff_vibrations_per_cm": [2142, 2156, 2910], "bonded_neighbours_Å": {"Si11": "Si23 2.39, Si12 2.40, Si27 2.41", "C15": "Si27 1.86, Si31 1.89, Si16 1.92", "H159": "Cl160 1.28", "Cl160": "H159 1.28"}, "loewdin_charges_e": {"Si11": -0.01, "C15": -0.74, "H159": 0.27, "Cl160": -0.17, "mean of all atoms": 0.04}, "moments_muB": {"cell": 0.0, "Si11": -0.5, "C15": 0.43}, "gap_eV": {"r²SCAN+rVV10": 0.91, "HSE06-D3(BJ)": 1.25}, "dipole_e_Å": 0.16}, {"state": "the path's end", "is": "a minimum", "energy_eV": 3.33, "lengths_Å": {"Cl160–H159": 1.31, "C15–H159": 3.64, "Si11–Cl160": 3.71}, "stiff_vibrations_per_cm": [2156, 2162, 2455], "bonded_neighbours_Å": {"Si11": "Si23 2.39, Si12 2.39, Si27 2.41", "C15": "Si27 1.86, Si31 1.89, Si16 1.92", "H159": "Cl160 1.31", "Cl160": "H159 1.31"}, "loewdin_charges_e": {"Si11": -0.02, "C15": -0.73, "H159": 0.22, "Cl160": -0.21, "mean of all atoms": 0.04}, "moments_muB": {"cell": 0.0, "C15": 0.43, "Si11": -0.43}, "gap_eV": {"r²SCAN+rVV10": 0.98, "HSE06-D3(BJ)": 1.34}, "dipole_e_Å": 0.05}, {"state": "the surface after the step", "is": "a minimum", "stiff_vibrations_per_cm": [2153, 2158], "bonded_neighbours_Å": {"Si11": "Si23 2.39, Si12 2.40, Si27 2.41", "C15": "Si27 1.86, Si31 1.89, Si16 1.92"}, "loewdin_charges_e": {"Si11": 0.01, "C15": -0.74, "mean of all atoms": 0.04}, "moments_muB": {"cell": 0.0, "Si11": -0.51, "C15": 0.42}, "gap_eV": {"r²SCAN+rVV10": 0.89, "HSE06-D3(BJ)": 1.23}, "band_edges_from_the_vacuum_eV": {"r²SCAN+rVV10": {"highest_filled": -5.15, "lowest_empty": -4.27}, "HSE06-D3(BJ)": {"highest_filled": -5.3, "lowest_empty": -4.07}}, "dipole_e_Å": 0.19}, {"state": "the leaving gas", "is": "a molecule of HCl", "lengths_Å": {"Cl160–H159": 1.28}, "stiff_vibrations_per_cm": [2970], "bonded_neighbours_Å": {"H159": "Cl160 1.28", "Cl160": "H159 1.28"}, "loewdin_charges_e": {"H159": 0.28, "Cl160": -0.19, "mean of all atoms": 0.05}, "homo_lumo_gap_eV": {"r²SCAN+rVV10": 7.77, "HSE06-D3(BJ)": 8.29}}]}, "structures": {"about": "Positions in Å of the reacting groups and the atoms that hold them, with the vacuum along +z. The slab is periodic in its plane, so two bonded atoms may be printed a cell apart. The minima and saddles are r²SCAN+rVV10's.", "the path's start": "Si11 8.62 8.15 14.23; Si12 10.85 7.77 14.93; C15 8.45 11.69 14.68; Si16 10.42 11.56 14.79; Si23 7.81 5.94 13.66; Si27 7.39 10.10 14.44; Si31 7.88 13.32 13.76; Si43 9.64 9.37 12.32; H159 8.22 11.87 15.74; Cl160 6.16 10.14 16.16", "the saddle": "Si11 8.43 7.85 14.89; Si12 10.82 7.71 14.97; C15 8.51 11.53 14.33; Si16 10.38 11.53 14.78; Si23 7.79 5.83 13.77; Si27 7.84 9.89 13.76; Si31 7.87 13.21 13.75; Si43 9.64 9.58 12.22; H159 7.42 10.22 16.88; Cl160 6.19 10.61 16.93", "the path's end": "Si11 8.44 7.85 14.86; Si12 10.83 7.71 14.97; C15 8.51 11.54 14.32; Si16 10.37 11.53 14.79; Si23 7.79 5.82 13.77; Si27 7.84 9.90 13.75; Si31 7.87 13.22 13.74; Si43 9.65 9.58 12.22; H159 6.99 8.99 16.44; Cl160 6.12 9.81 16.99"}, "notes_on_the_results": {"doubts": ["As relaxed, the path's start differs from the surface as it was built and described: it has gained 1 Si–Cl bond and 1 Si–Si bond and has lost 1 Si–Cl bond and 1 Si–Si bond.", "The path's start lies 1.18 eV above the surface before the step. No path up to it was converged, so a higher saddle may lie there.", "By the path's start, Si27–Si43 parted too. The equation doesn't show that, and the energies include it.", "Another proposed path, which might be lower, came to nothing in DFT. The path has a hump, at which no saddle was found.", "At the saddle none of the step's own bonds is clearly forming or breaking: each is either well beyond a bond's length or little changed by the unstable mode, in which H159 moves most. So it's either a very loose saddle or that of another motion on the way, such as a group's turning. Values that rest on it are this path's, and a better path may lie lower."]}, "run_times": ["relaxations with the learned potential PET-MAD and D3(BJ) (160 atoms): 50 s on 8 vCPUs (AMD EPYC).", "search for the step's paths with the learned potential PET-MAD and D3(BJ) (160 atoms): 3,608 s on 16 vCPUs (AMD EPYC).", "r²SCAN+rVV10 relaxation in our DFT code, with the learned potential PET-MAD choosing the steps, 6 runs (158 to 160 atoms): 81 to 373 s each on 16 vCPUs (AMD EPYC).", "r²SCAN+rVV10 single point in our DFT code, with a search for lower electronic states, 10 runs (158 to 160 atoms): 138 to 746 s each on 16 vCPUs (AMD EPYC, Intel Xeon).", "r²SCAN+rVV10 search for saddles and their ends in our DFT code, with the learned potential PET-MAD choosing the steps (160 atoms): 10,502 s on 16 vCPUs (AMD EPYC).", "r²SCAN+rVV10 relaxation of a molecule in our DFT code, with the learned potential PET-MAD choosing the steps (2 atoms): 12 s on 8 vCPUs (AMD EPYC).", "r²SCAN+rVV10 single point of a molecule in our DFT code, with a search for lower electronic states (2 atoms): 13 s on 8 vCPUs (AMD EPYC).", "rev-vdW-DF2 single point of a molecule in our DFT code, with a search for lower electronic states (2 atoms): 10 s on 8 vCPUs (AMD EPYC).", "RPBE single point of a molecule in our DFT code, with a search for lower electronic states (2 atoms): 6 s on 8 vCPUs (AMD EPYC).", "HSE06-D3(BJ) single point of a molecule in our DFT code, with a search for lower electronic states (2 atoms): 10 s on 8 vCPUs (AMD EPYC).", "rev-vdW-DF2 single point in our DFT code, with a search for lower electronic states (160 atoms): 75 s on 16 vCPUs (AMD EPYC).", "RPBE single point in our DFT code, with a search for lower electronic states (160 atoms): 58 s on 16 vCPUs (AMD EPYC).", "HSE06-D3(BJ) single point in our DFT code, with a search for lower electronic states (160 atoms): 21 s on one H200.", "rev-vdW-DF2 single points on 3 structures in our DFT code, with a search for lower electronic states (160 atoms): 735 s on 16 vCPUs (Intel Xeon).", "RPBE single points on 3 structures in our DFT code, with a search for lower electronic states (160 atoms): 573 s on 16 vCPUs (AMD EPYC).", "HSE06-D3(BJ) single points on 3 structures in our DFT code, with a search for lower electronic states (160 atoms): 58 s on one H200.", "r²SCAN+rVV10 force constants by finite differences in our DFT code, 4 runs (158 to 160 atoms): 653 to 2,632 s each on 16 vCPUs (AMD EPYC).", "r²SCAN+rVV10 force constants by finite differences in our DFT code (2 atoms): 20 s on 8 vCPUs (AMD EPYC)."]}